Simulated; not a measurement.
{"formula": "FeF4", "space_group": "P2_1/c", "property": "orbital make-up of the electronic states", "method": {"name": "r²SCAN+U+rVV10 (U = 2.5 eV on Fe), with Löwdin's projections of the states", "program": "our DFT code", "known_error": "In our tests on eleven compounds of Cr to Ni, VASP's U, which acts on other orbitals than our DFT code's, gave the d states 1 to 9 points more of the valence edge, in one made the lowest empty state another band's, and moved the d states' centre up by up to 0.4 eV and the anion's p down by up to 0.6 in the five where those were compared, while another choice of orbitals often changes a share by 10 to 60% of itself."}, "notes": ["Our DFT code projects the states on free atoms' orbitals, made orthogonal by Löwdin's method, and our own script averages over energy, so counts and shares are approximate.", "A shell's centre is the mean energy of the middle 80% of its filled states, over all its element's atoms, and its marks are the means around their 10% and 90% points. Its count includes its share of the bonds, so a formally empty shell has one too.", "What a shell has below the lowest energy that is counted, as in the 2s bands of N, O and F, is left out, so its count can be short.", "Energies are from the valence-band top, and states are counted down to −12 eV. A shell may have gaps between its marks, so its centre is a mean and needn't be a level. Weight in a distant band can pull a mark far out, and the centre too.", "The U lowers the filled states of the shell that it acts on and raises the empty ones, so these figures depend on its size.", "The shares of the highest filled and the lowest empty state are means over any states that are degenerate with them. Those within 0.3 eV can differ, since a flatter band nearby can outweigh that state.", "The rest of the states lies in shells that aren't named, such as most elements' outer s, or in no orbital, as between the atoms. Most metals' empty p shells aren't projected on, so their neighbours' counts and shares take in part of that weight.", "The remaining notes are on the crystal's structure and ground state.", "In our tests on five chlorides and bromides, the gap in r²SCAN with a U was up to 1.5 eV too narrow. We have tested no fluoride, whose gap may be several eV too narrow.", "r²SCAN+U+rVV10 can choose the wrong magnetic order, or give one to a crystal that really has none."], "caution": "The crystal's structure or ground state is in some doubt; see the notes after the results.", "values": {"filled_shells": {"Fe 3d": {"electrons_per_atom": 5.5, "centre_eV": -5.03, "lower_mark_eV": -6.3, "upper_mark_eV": -1.3}, "F 2p": {"electrons_per_atom": 5.5, "centre_eV": -2.01, "lower_mark_eV": -4.7, "upper_mark_eV": -0.6}}, "shares_within_0.3_eV_of_the_valence_band_top_percent": {"F 2p": 79, "Fe 3d": 20, "the rest": 1}, "shares_within_0.3_eV_of_the_conduction_band_bottom_percent": {"F 2p": 54, "Fe 3d": 42, "the rest": 4}, "shares_of_the_highest_filled_state_percent": {"F 2p": 77, "Fe 3d": 22, "the rest": 1}, "shares_of_the_lowest_empty_state_percent": {"F 2p": 50, "Fe 3d": 43, "the rest": 7}}, "structure": {"cell": {"a": 5.21, "b": 4.844, "c": 5.301, "beta": 117.88}, "sites": [["Fe", "2a", 0, 0, 0], ["F", "4e", 0.125, 0.1912, 0.3479], ["F", "4e", 0.3374, 0.644, 0.6275]], "relaxed_in": "r²SCAN+U+rVV10 (U = 2.5 eV on Fe)", "starting_structure": "a calculated one from the Open Quantum Materials Database"}, "ground_state": {"method": "r²SCAN+U+rVV10", "program": "our DFT code", "energy_above_hull_meV_per_atom": 27, "magnetic_order": "antiferromagnetic"}, "notes_on_the_results": {"notes": ["The remaining notes are on the crystal's structure and ground state.", "The electrons with a U may settle in several states, and this is the lowest that a search found in this cell."]}, "run_times": {"this_property": ["Our DFT code, r²SCAN+U+rVV10 single point with density of states (20 atoms, 75 k-points, 792-point k-mesh for the density of states, spin-polarised): 80 s on 16 vCPUs (AMD EPYC)."]}}